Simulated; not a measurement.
{"formula": "Ag4GeSb3Te8", "space_group": "R-3m", "property": "relaxed structure and formation energy", "method": {"name": "r²SCAN+rVV10", "program": "dft"}, "notes": ["A learned potential took the relaxation's first steps, and DFT finished it. No distortion of lower symmetry was looked for, except any that an order of spins or orbitals brings, so the crystal may be unstable against one.", "The values with spin–orbit coupling rest on a further run, with no atom moved. All the others leave it out.", "The hull is built from a list of measured and predicted phases of these elements, in the same method. Most of those were relaxed by a learned potential and then loosely by DFT, which in a few left the potential's cell as it was.", "In our tests the cohesive energies of 22 transition metals missed by 0.4 eV per atom on average, and a compound carries its elements' errors in proportion.", "The states at the Fermi level are averaged over about 0.1 eV.", "A label such as Ag1 counts that element's sites, in the structure's order.", "Our list of phases has no other structure of this formula, so none was compared."], "values": {"formation_energy_eV_per_atom": -0.091, "energy_above_hull_meV_per_atom": 13, "cohesive_energy_eV_per_atom": 2.91, "band_gap_eV": 0.0, "states_at_fermi_level_per_eV_per_atom": 0.26, "unenhanced_sommerfeld_coefficient_mJ_per_K2_per_mol_of_atoms": 0.6, "density_g_per_cm3": 7.25, "volume_Å3_per_atom": 27.04, "magnetic_order": "none", "formation_energy_with_spin_orbit_eV_per_atom": -0.083, "band_gap_with_spin_orbit_eV": 0.0, "states_at_fermi_level_with_spin_orbit_per_eV_per_atom": 0.27, "dimensions_of_bonding": 3, "is_polar": false, "nearest_neighbours_Å": {"Ag–Te": 2.95, "Ge–Te": 3.0, "Sb–Te": 3.06}, "neighbours": {"Ag1": "6 Te at 3.01 Å [AgTe₆ octahedron]", "Ag2": "6 Te at 2.95 Å [AgTe₆ octahedron]", "Ge": "6 Te at 3.00 Å [GeTe₆ octahedron]", "Sb": "6 Te at 3.06 Å [SbTe₆ octahedron]", "Te1": "3 Ag at 2.95 Å and 3 Sb at 3.06 Å", "Te2": "3 Ag (2 at 2.95 and 1 at 3.01 Å), 1 Ge at 3.00 Å and 2 Sb at 3.06 Å"}, "lowest_mixture_of_other_formulas": [{"formula": "Ag2Te", "space_group": "P2_1/c", "share_of_atoms": 0.358, "formation_energy_eV_per_atom": -0.081, "structure_is_from": "the Materials Project"}, {"formula": "GeSbTe3", "space_group": "R-3", "share_of_atoms": 0.256, "formation_energy_eV_per_atom": -0.108, "structure_is_by_analogy": true}, {"formula": "AgSb6Te10", "space_group": "R-3m", "share_of_atoms": 0.193, "formation_energy_eV_per_atom": -0.124, "structure_is_by_analogy": true}, {"formula": "GeSb6Te10", "space_group": "R-3m", "share_of_atoms": 0.193, "formation_energy_eV_per_atom": -0.123, "structure_is_by_analogy": true}], "energy_above_that_mixture_meV_per_atom": 13}, "structure": {"cell": {"a": 8.544, "c": 20.531}, "sites": [["Ag", "3a", 0, 0, 0], ["Ag", "9e", 0.5, 0, 0], ["Ge", "3b", 0, 0, 0.5], ["Sb", "9d", 0.5, 0, 0.5], ["Te", "6c", 0, 0, 0.2545], ["Te", "18h", 0.1636, 0.8364, 0.5862]], "relaxed_in": "r²SCAN+rVV10", "before_relaxation": {"source": "a calculated one from the Alexandria database", "space_group": "R-3m", "cell": {"a": 8.604, "c": 20.895}, "sites": [["Ag", "3a", 0, 0, 0], ["Ag", "9e", 0.5, 0, 0], ["Ge", "3b", 0, 0, 0.5], ["Sb", "9d", 0.5, 0, 0.5], ["Te", "6c", 0, 0, 0.2541], ["Te", "18h", 0.1635, 0.8365, 0.5859]]}}, "notes_on_the_results": {"notes": ["Through its 6 Te, Ag1 shares edges with 6 Ag and 6 Sb, and corners with 6 Ge. Through its 6 Te, Ag2 shares edges with 6 Ag, 2 Ge and 4 Sb, and corners with 6 Sb. Through its 6 Te, Ge shares edges with 6 Ag and 6 Sb, and corners with 6 Ag. Through its 6 Te, Sb shares edges with 6 Ag, 2 Ge and 4 Sb, and corners with 6 Ag.", "The formation energy is relative to fcc Ag, diamond Ge, rhombohedral Sb and trigonal Te.", "No lower state came from starting with parallel spins."], "on_the_method": {"known_error": "On compounds with a large volume per atom in our tests, it missed measured formation enthalpies by 0.06 eV per atom and volumes by 1.7% on average. Its competing phases and elements may have used any of our builds. Put on one zero, their energies agreed within 0.13 meV per atom in nine of ten, but about one magnetic run in fifty ended in another state."}}, "run_times": {"relaxation_and_ground_state": ["The learned potential PET-MAD, first guess at the structure, which DFT may not use (16 atoms): 12 s on 4 vCPUs (AMD EPYC).", "r²SCAN+rVV10 single point, 2 runs (16 atoms): 24 s (3×3×3 k-mesh, spin-polarised) and 29 s (80 k-points, light settings) on 4 vCPUs (Intel Xeon).", "r²SCAN+rVV10 single point, 3 runs (16 atoms): from 7 s (80 k-points, spin-polarised, light settings) to 21 s (8×8×8 k-mesh) on 16 vCPUs, summing to 46 s.", "r²SCAN+rVV10 relaxation (16 atoms, 108 k-points, 5 steps): 18 s on 16 vCPUs (AMD EPYC).", "r²SCAN+rVV10 single point with band energies (16 atoms, 5×5×5 k-mesh, bands at 65 k-points): 20 s on 16 vCPUs (AMD EPYC).", "r²SCAN+rVV10 single point with density of states (16 atoms, 50 k-points, 400-point k-mesh for the density of states): 9 s on 16 vCPUs (AMD EPYC).", "r²SCAN+rVV10+SOC single point with density of states (16 atoms, 50 k-points, 400-point k-mesh for the density of states): 28 s on 16 vCPUs (AMD EPYC).", "Together these used 37 vCPU-minutes."]}}